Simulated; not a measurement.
{"formula": "Nb4Pd3Se12", "space_group": "C2/m", "property": "Bader charges", "method": {"name": "r²SCAN+rVV10, with Bader's analysis of the density", "program": "our DFT code", "known_error": "In our tests on over 100 crystals, our DFT code's and VASP's mean charges of an element differed by 0.01 e in the median, and by about 0.3 e at most, in perchlorates, where our DFT code's match a calculation with all the electrons."}, "notes": ["Sites are numbered by element in the order of the structure's list, and are given only where an element's atoms differ by 0.05 e or more.", "A Bader charge is not an oxidation state: in a salt it's usually smaller, and in an alloy it also counts how the atoms share the space.", "Our own script averages the atoms' charges, and gives any maximum of the density on a bond between two like atoms of a non-metal or metalloid to those atoms.", "Electrons between the atoms, as in an electride, count as an atom's unless the density has a maximum there."], "values": {"mean_charges_e": {"Pd": 0.0, "Nb": 1.66, "Se": -0.55}, "charges_of_unlike_sites_e": {"Pd1": 0.09, "Pd2": -0.05, "Se1": -0.57, "Se2": -0.77, "Se3": -0.33, "Se4": -0.56, "Se5": -0.57, "Se6": -0.51}, "mean_basin_volumes_Å3": {"Pd": 17.1, "Nb": 13.1, "Se": 26.4}}, "structure": {"cell": {"a": 13.26, "b": 3.513, "c": 19.72, "beta": 113.83}, "sites": [["Pd", "2a", 0, 0, 0], ["Pd", "4i", 0.2503, 0, 0.287], ["Nb", "4i", 0.2431, 0, 0.5885], ["Nb", "4i", 0.3617, 0, 0.8488], ["Se", "4i", 0.021, 0, 0.8829], ["Se", "4i", 0.1335, 0, 0.4404], ["Se", "4i", 0.1602, 0, 0.7607], ["Se", "4i", 0.1986, 0, 0.0767], ["Se", "4i", 0.4004, 0, 0.4165], ["Se", "4i", 0.395, 0, 0.7222]], "relaxed_in": "r²SCAN+rVV10", "starting_structure": "a calculated one from the Open Quantum Materials Database"}, "ground_state": {"method": "r²SCAN+rVV10", "program": "our DFT code", "energy_above_hull_meV_per_atom": 38, "magnetic_order": "none"}, "run_times": {"this_property": ["Our DFT code, r²SCAN+rVV10 single point with Bader charges (19 atoms, 216 k-points): 55 s on 16 vCPUs (Intel Xeon)."]}}